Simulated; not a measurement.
{"formula": "Ta4MoMn", "space_group": "P4/mmm", "property": "electric field gradients and quadrupole couplings", "method": {"name": "r²SCAN", "program": "dft", "known_error": "In our tests on 74 crystals, 83 quadrupole couplings of various elements lay typically 10% from the measured ones, and within 25% four times in five, though small ones can be far off."}, "notes": ["The gradients are for atoms at rest. Vzz is the tensor's principal value of largest size. A coupling is the size of eQVzz/h, for the isotope's tabulated quadrupole moment Q (Stone, IAEA, INDC(NDS)-0833, 2021). A site's number counts its element's sites in the structure's order.", "Spin–orbit coupling is left out, which can move the gradients at and beside Ta. In our tests it moved some heavy elements' by next to nothing, and Bi's in Bi₂Se₃ by over half."], "caution": "Some of these results are doubtful; see the notes after them.", "structure": {"cell": {"a": 3.162, "c": 9.78}, "sites": [["Ta", "2g", 0, 0, 0.3483], ["Ta", "2h", 0.5, 0.5, 0.1631], ["Mo", "1a", 0, 0, 0], ["Mn", "1d", 0.5, 0.5, 0.5]], "relaxed_in": "r²SCAN", "starting_structure": "a calculated one from the Alexandria database"}, "values": {"sites": {"Ta1": {"Vzz_1e21_V_per_m2": 1.16, "asymmetry": 0.0, "isotope": "181Ta", "quadrupole_coupling_size_MHz": 89.2, "highest_NQR_line_MHz": 19.1}, "Ta2": {"Vzz_1e21_V_per_m2": 3.83, "asymmetry": 0.0, "isotope": "181Ta", "quadrupole_coupling_size_MHz": 294, "highest_NQR_line_MHz": 62.9}, "Mo": {"Vzz_1e21_V_per_m2": 2.7, "asymmetry": 0.0, "isotope": "95Mo", "quadrupole_coupling_size_MHz": 1.43, "highest_NQR_line_MHz": 0.43}, "Mn": {"Vzz_1e21_V_per_m2": -2.12, "asymmetry": 0.0, "Vzz_axis": "along c", "isotope": "55Mn", "quadrupole_coupling_size_MHz": 17.0, "highest_NQR_line_MHz": 5.09}}}, "ground_state": {"method": "r²SCAN", "program": "dft", "energy_above_hull_meV_per_atom": 23, "magnetic_order": "none"}, "notes_on_the_results": {"notes": ["By Löwdin's projections, Mn's d orbitals hold 5.96 electrons, and dxy + dx²−y² − (dxz + dyz)/2 − dz² is −0.05, with z along the axis of Vzz. These counts move charge from anions to cations, so they compare only between sites with like neighbours, and to about 0.03 electron. A positive imbalance makes Vzz more positive, but uneven p orbitals, which aren't counted, often outweigh it.", "At Ta1, Ta2 and Mo, a coarser mesh of k-points may change the gradient by up to a quarter, or by 0.04 × 10²¹ V/m² where it is small."]}, "run_times": {"this_property": ["r²SCAN single point with electric field gradients (6 atoms, 3,888 k-points): 9 s on 16 vCPUs (AMD EPYC).", "r²SCAN single point with electric field gradients (6 atoms, 1,960 k-points): 16 s on 4 vCPUs (AMD EPYC).", "r²SCAN single point (6 atoms, 968 k-points): 14 s on 4 vCPUs (AMD EPYC).", "Together these used 4.4 vCPU-minutes."]}}